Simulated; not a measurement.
{"formula": "NiCr2S4", "space_group": "C2/m", "property": "vacancy", "of": {"defect": "Ni vacancy", "charge": 0}, "method": {"name": "r²SCAN supercell, relaxed in a fixed cell", "program": "dft", "known_error": "In 25 pure metals the vacancy's energy was 0.3 eV from the measured one on average and up to 1.1 eV off, and five vacancies other than O's in compounds with a gap were 0.2 to 1.1 eV too low; no alloy or metallic compound was checked, and of magnetic compounds only two oxides, whose O vacancies were 0.3 and 0.9 eV too high."}, "notes": ["It is in an antiferromagnetic supercell of 70 atoms that repeats every 10.6 Å.", "In the compound the chemical potential of Ni is at most its element's, and wherever it is lower, the vacancy costs less by as much.", "This functional tends to spread holes that may really be localised, with a distortion and a deep level, and no starting structure was made to localise a single one.", "Only the neutral defect was calculated, though in a crystal with a gap a charged one may cost less.", "The remaining notes are on the crystal's structure and ground state.", "A real form can lie above another if it is made at high pressure or temperature. DFT can also misrank two forms, as r²SCAN puts rutile above anatase, and hcp Co above bcc.", "A non-collinear magnetic order, of which none was calculated, may be lower.", "r²SCAN's large moments can open a gap in a chalcogenide or pnictide of Fe, Co or Ni that is really a metal, as FeSe is, though a real gap may also be over twice as wide.", "r²SCAN can choose the wrong magnetic order, or give one to a crystal that really has none."], "caution": "Some of these results are doubtful; see the notes after them.", "structure": {"cell": {"a": 12.468, "b": 3.445, "c": 5.898, "beta": 116.99}, "sites": [["Ni", "2a", 0, 0, 0], ["Cr", "4i", 0.262, 0, 0.2818], ["S", "4i", 0.1208, 0, 0.4474], ["S", "4i", 0.3656, 0, 0.0214]], "relaxed_in": "r²SCAN", "starting_structure": "a measured one from the Crystallography Open Database"}, "values": {"formation_energy_with_its_atom_put_in_its_element_eV": 1.34, "the_same_with_no_atom_moved_eV": 1.66, "element_as": "ferromagnetic fcc Ni (space group Fm-3m)", "change_of_net_moment_muB": null}, "ground_state": {"method": "r²SCAN", "program": "dft", "energy_above_hull_meV_per_atom": 10, "magnetic_order": "antiferromagnetic", "kind_of_order_is_decided_in_this_method": false}, "notes_on_the_results": {"notes": ["Relaxing moves the nearest atoms: 6 S by 0.05 Å outwards on average.", "It has a net moment of 2.33 μB. This cell's electrons don't divide between the spins in whole numbers, as a lone defect's would, so its moment is unsure. The crystal's gap in r²SCAN is 0.44 eV, and the vacancy leaves 2.0 holes in the valence band or near it. Electrons or holes crowd the band of so small a cell, and an estimate of that, 0.24 eV, has been taken off the energy. Even so, the vacancy's energy can lie 0.5 eV from a lone one's.", "A learned potential (PET-OMat) gave DFT its first guess, and found no other low minimum by pushing the atoms around this vacancy. Four further starting structures for DFT had a new bond between two of the vacancy's anions. Those gave no clearly lower form.", "The remaining notes are on the crystal's structure and ground state.", "The crystal lies 10 meV per atom above another structure of this formula, one from our own calculations in space group I4_1md.", "The magnetic order is undecided, since the lowest states are too close to rank with confidence."]}, "run_times": {"this_property": ["The learned potential PET-OMat, relaxations of a supercell with a vacancy (69 atoms, 1 defect position): 32 s on 16 vCPUs (AMD EPYC).", "r²SCAN relaxation in a fixed cell, 6 runs (12 k-points, spin-polarised): from 48 s (69 atoms, 4 steps) to 3.0 min (69 atoms, 8 steps) on 16 vCPUs (AMD EPYC), summing to 11 min.", "r²SCAN single point, 8 runs (spin-polarised): from 32 s (14 atoms, 180 k-points) to 70 s (69 atoms, 36 k-points) on 16 vCPUs (AMD EPYC), summing to 7.0 min.", "r²SCAN single point (14 atoms, 60 k-points, spin-polarised): 12 s on 4 vCPUs (AMD EPYC).", "Together these used 4.9 vCPU-hours.", "Its runs, timed or not, include those on the perfect crystal, but not any shared ones behind its element's energy."]}}